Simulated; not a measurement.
{"formula": "Ni2ZnAl2", "space_group": "P4/mbm", "property": "optical response and colour of a metal", "method": {"name": "r²SCAN", "program": "dft", "known_error": "In our tests on 21 metals, its reflectance near 633 nm missed the measured one by 4 percentage points in the median, but by 19 to 28 in copper, TiN and AuAl₂, and in an earlier test by 38 in VN."}, "notes": ["The spectrum is that of independent particles, without local fields or spin–orbit coupling. The free electrons' damping isn't calculated, but taken as 0.1 eV. The transitions between bands are smeared by 0.1 eV, and their lifetimes, which would smooth peaks and dips, are left out.", "A reflectance is a flat surface's at normal incidence, and the colour is that of its mirror reflection in daylight. They and ε are means over polarisations. The film is free-standing and has that mean ε, and the sunlight is AM1.5G. The sphere is far smaller than the wavelength, and a value for a range is a mean over photon energy.", "The lowest plasmon is taken as the first energy at which ε₁ rises through zero with an ε₂ under 2, or under 5 if that zero is sharp. The strongest peak of energy loss can lie far higher. Over 8 eV ε₁ often grazes zero, so the plasmon can be many eV wide, and another zero could have counted. Its energy hasn't been tested against measurement."], "structure": {"cell": {"a": 6.668, "c": 2.861}, "sites": [["Ni", "4g", 0.1449, 0.6449, 0], ["Zn", "2a", 0, 0, 0], ["Al", "4h", 0.3491, 0.8491, 0.5]], "relaxed_in": "r²SCAN", "starting_structure": "a calculated one from the Alexandria database"}, "values": {"unscreened_plasma_energy_of_free_electrons_eV": 4.92, "least_unscreened_plasma_energy_over_polarisations_eV": 4.8, "polarisation_of_plasmon_and_onset": "none, as they are those of the mean ε", "lowest_plasmon_eV": 16.54, "interband_onset_eV": null, "reflectance_percent": {"450 nm": 56, "550 nm": 58, "633 nm": 62, "650 nm": 63}, "permittivity_at_633_nm": {"ε1": -6.9, "ε2": 25}, "interband_ε2": {"0.5 eV": 38, "0.75 eV": 21, "1 eV": 17, "1.25 eV": 25, "1.5 eV": 35, "2 eV": 23, "3 eV": 12, "5 eV": 9.1}, "plasmonic_quality_−ε1/ε2_at_633_nm": 0.28, "colour_CIELAB": {"L*": 81, "a*": 0, "b*": 3, "C*": 3}, "sunlight_absorbed_by_an_opaque_piece_percent": 40, "daylight_through_a_10_nm_film_percent": 20, "width_of_hyperbolic_range_eV": 0.0, "absorption_of_a_small_sphere_in_water_um2_per_um3": {"400 to 700 nm": 15, "700 to 1350 nm": 4.8}, "mean_interband_ε2_from_800_to_2500_nm": 24}, "ground_state": {"method": "r²SCAN", "program": "dft", "energy_above_hull_meV_per_atom": 105, "magnetic_order": "none"}, "notes_on_the_results": {"notes": ["The free electrons' plasma energy is 4.92 eV (4.8 across c and 5.1 along c). The mean ε₁ first rises through zero at 1.01 eV, but with an ε₂ of 19 that is too damped to count as a plasmon. The lowest zero that is sharp, or has little loss, is the plasmon at 16.54 eV.", "Up to 8 eV, the mean ε₂ of the transitions between bands has a local peak of 34 at 1.6 eV. It is already over 1 at 0.3 eV, the lowest energy that is looked at, so no onset is given. A clear window, in which it stays under 1 just above the plasmon, is looked for only where the plasmon lies under 5 eV.", "At 633 nm, by axis, ε is −12 + 27i across c and 4.0 + 20i along c. Depending on the polarisation, it reflects 68% across c and 51% along c, a contrast of 17 points.", "The absorption of a small sphere of it in water has no strong, clear peak between 0.5 and 5 eV, but rises to 58 μm² per μm³ by 5 eV. The sphere's plasmon needs ε₁ near −3.5 and a small ε₂.", "From 2.89 eV to 3.85 eV, ε₁ is negative for one polarisation and positive for another, and that is the widest of several such stretches. But to count as hyperbolic it has to be larger in size than ε₂ in both, and no such range is 0.05 eV wide. Within that stretch it comes nearest at 3.36 eV, where ε is −1.8 + 10i across c and 1.8 + 14i along c."]}, "run_times": {"this_property": ["r²SCAN single point with independent-particle optics (10 atoms, 450 k-points, 225-point k-mesh for the optics, 116 bands, k·p interpolation between the k-points): 36 s on 4 vCPUs (AMD EPYC)."]}}